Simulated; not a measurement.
{"formula": "Co10B3Sb", "space_group": "Fm-3m", "property": "magnetocrystalline anisotropy and orbital moments", "method": {"name": "r²SCAN with spin–orbit coupling, by second variation with a local stand-in for r²SCAN's exchange–correlation kernel in the spins' response", "program": "dft", "known_error": "We haven't tested its orbital moments against measurements."}, "notes": ["Orbital moments are means over a site's atoms, within atomic spheres, in second variation, and positive where parallel to the atom's spin.", "The finest k-mesh has 125 points, with 158 empty bands and a smearing of 0.1 eV.", "An element's sites are numbered as they come in the structure.", "The remaining notes are on the crystal's structure and ground state.", "r²SCAN puts the magnetic metals Cr, Fe and Co too low in energy beside many of their compounds, so one that has been made can seem unstable, most of all where that element is among its competing phases.", "r²SCAN can give a metal moments that are too large, or that the real one lacks, and can choose the wrong order."], "structure": {"cell": {"a": 10.446}, "sites": [["Co", "32f", 0.3838, 0.3838, 0.3838], ["Co", "48h", 0, 0.1681, 0.1681], ["B", "24e", 0.2767, 0, 0], ["Sb", "8c", 0.25, 0.25, 0.25]], "relaxed_in": "r²SCAN", "starting_structure": "a calculated one from the Alexandria database"}, "values": {"anisotropy_constant_MJ_per_m3": null, "spin_magnetisation_T": 0.86, "orbital_moments_μB": {"spins along a": {"Co1": 0.016, "Co2": 0.062}}}, "ground_state": {"method": "r²SCAN", "program": "dft", "energy_above_hull_meV_per_atom": 88, "magnetic_order": "ferromagnetic"}, "notes_on_the_results": {"notes": ["Spin–orbit coupling is added to the collinear state by second variation. In r²SCAN the spin moments within atomic spheres are Co1 0.55, Co2 1.55, B −0.09 μB.", "The crystal and its order are cubic, so to second order in the coupling no direction is favoured. The fourth-order constant that is left isn't calculated. In a metal it is usually some hundredths of a MJ/m³, but can be much more where an atom has a large orbital moment."]}, "run_times": {"this_property": ["r²SCAN single point with force-theorem magnetic anisotropy (28 atoms, 5×5×5 k-mesh, spin-polarised): 56 s on 16 vCPUs (Intel Xeon)."]}}